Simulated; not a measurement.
{"formula": "CrV4S8", "space_group": "P6_3/mmc", "property": "magnetic ordering temperature, exchange couplings and magnons", "method": {"name": "r²SCAN linear response, with a classical Monte Carlo", "program": "The DFT code and UppASD 6.0.2"}, "notes": ["These values belong to the calculated collinear order, which may well not be the real one, and another order would have others.", "The spins are turned slightly, with all the electrons free to relax, and the energy is mapped on E = −Σ J e·e over pairs of unit vectors, so a positive J favours parallel spins.", "The model leaves out anisotropy, which can hold a collinear order against a small gain.", "The Curie–Weiss temperature is much rougher than an ordering temperature, and can have the wrong sign where couplings compete.", "A coupling's neighbours are the number of such pairs that an atom of its first site has, on average.", "An element's sites are numbered as they come in the structure.", "The remaining notes are on the crystal's structure and ground state.", "r²SCAN can choose the wrong magnetic order, or give one to a crystal that really has none."], "caution": "Some of these results are doubtful; see the notes after them.", "values": {"neel_temperature_K": null, "mean_field_temperature_K": null, "curie_weiss_temperature_K": -114, "model_keeps_the_order": false, "magnon_bandwidth_meV": null, "mean_spins_with_what_they_induce_μB": {"Cr": 2.82, "V1": 0.47, "V2": 0.57}, "chief_couplings": [{"pair": "Cr–V1", "distance_Å": 2.97, "neighbours": 2, "spins": "opposed", "J_meV": -21.0}, {"pair": "V2–V2", "distance_Å": 3.07, "neighbours": 1.33, "spins": "opposed", "J_meV": -27.7}, {"pair": "V2–V2", "distance_Å": 3.07, "neighbours": 0.667, "spins": "parallel", "J_meV": 7.3}, {"pair": "V2–V2", "distance_Å": 3.36, "neighbours": 0.667, "spins": "opposed", "J_meV": -32.7}, {"pair": "V2–V2", "distance_Å": 3.36, "neighbours": 1.33, "spins": "half opposed", "J_meV": -20.4}, {"pair": "V2–V2", "distance_Å": 5.57, "neighbours": 1.33, "spins": "half opposed", "J_meV": -7.2}, {"pair": "V2–V2", "distance_Å": 5.57, "neighbours": 2.67, "spins": "25% opposed", "J_meV": -3.0}, {"pair": "V1–V2", "distance_Å": 3.22, "neighbours": 1, "spins": "opposed", "J_meV": -32.2}, {"pair": "V1–V2", "distance_Å": 3.22, "neighbours": 3, "spins": "33% opposed", "J_meV": -19.3}, {"pair": "V1–V2", "distance_Å": 3.22, "neighbours": 2, "spins": "parallel", "J_meV": 4.5}, {"pair": "Cr–V2", "distance_Å": 4.38, "neighbours": 2, "spins": "opposed", "J_meV": -4.6}, {"pair": "Cr–V2", "distance_Å": 4.38, "neighbours": 8, "spins": "half opposed", "J_meV": 0.9}, {"pair": "Cr–V2", "distance_Å": 4.38, "neighbours": 2, "spins": "opposed", "J_meV": -0.8}, {"pair": "Cr–Cr", "distance_Å": 5.95, "neighbours": 2, "spins": "parallel", "J_meV": 12.2}]}, "structure": {"cell": {"a": 6.43, "c": 11.896}, "sites": [["Cr", "2a", 0, 0, 0], ["V", "2b", 0, 0, 0.25], ["V", "6h", 0.4925, 0.985, 0.25], ["S", "4f", "1/3", "2/3", 0.1242], ["S", "12k", 0.1662, 0.3324, 0.6277]], "relaxed_in": "r²SCAN", "starting_structure": "a guess, made by putting other elements into another crystal's structure, and relaxing or resizing it with learned potentials"}, "ground_state": {"method": "r²SCAN", "program": "dft", "energy_above_hull_meV_per_atom": 44, "magnetic_order": "antiferromagnetic"}, "notes_on_the_results": {"notes": ["In this calculation it is an insulator, with a gap of 0.34 eV. That is judged on a k-mesh, between whose points so narrow a gap may close.", "All of one atom's couplings add up to: Cr +83.3, V1 +84.6, V2 +82.4 meV. In such a sum each counts as positive where it favours this order. The model fades them out between 7 and 14 Å, and each sum is of the faded ones, though the chief couplings are given whole. Pairs that the crystal's symmetry relates have different couplings in this order, which no Heisenberg model on a rigid lattice would give. One cause may be that the order strains the cell, so that the pairs' lengths differ from those listed by up to 0.05 Å. The couplings are therefore averaged for all but the magnons, and then add up to: Cr +60.0, V1 +24.0, V2 +15.6 meV. In the model, parallel spins lie 82 meV per spin above this order, with the structure held.", "Cooled in UppASD, the model ends in a spiral or canted state, 13 meV per spin below this order. That gain is 50.1% of the cooled state's energy. In that state the V1–V2 pairs at 3.22 Å that are parallel in this order have a mean cosine of −0.42, and the V2–V2 pairs at 3.36 Å that are parallel in this order have a mean cosine of −0.66.", "In a classical Monte Carlo (UppASD) the cooled state orders at 60 K, against 242 K in mean field. Since that state isn't the collinear order that was calculated, neither of its temperatures is given as a value. Couplings from small turns may not hold so far from the calculated order, so they suggest only that turning some spins would lower it. Many other orders have almost the same energy, and the order in which the simulated sample began may only be frozen in, so the Monte Carlo's figure is an upper bound.", "The response is on a k-mesh of 45 points, with a smearing of 0.05 eV.", "With the same couplings, quantum spins that all had one S would have mean-field and Curie–Weiss temperatures (S + 1)/S times as large as these classical ones. But the model's moments differ in size, and if the real spins do too, no such factor holds.", "For Cr, Mn, Fe and Ni, r²SCAN's couplings are usually too strong (judging by Alaei et al., arXiv:2504.15764). Classical spins order too low, which partly hides that in the temperature.", "The remaining notes are on the crystal's structure and ground state.", "In its magnetic order, a distortion shifts atoms by up to 0.03 Å, which is averaged out in the structure that is given.", "Calculated moments can open a gap as narrow as this crystal's in one that is really a metal, as r²SCAN's do in TaSe₂, though a real gap may also be wider."]}, "run_times": {"this_property": ["r²SCAN single point (52 atoms, 24 k-points, spin-polarised, light settings): 23 s on 16 vCPUs (AMD EPYC).", "r²SCAN single point with exchange couplings (52 atoms, 45 k-points, spin-polarised): 49 min on 60 vCPUs (Intel Xeon).", "UppASD, classical Heisenberg Monte Carlo temperature scan with the model's ground state and spin waves (20 spins and 2,600 couplings per cell, supercells of some thousands of spins): 4.1 min on 2 vCPUs (AMD EPYC).", "Together these used 49 vCPU-hours."]}}